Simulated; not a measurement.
{"formula": "Na2CuScF7", "space_group": "Pnma", "property": "lattice thermal conductivity", "of": {"temperature_K": 300}, "method": {"name": "the phonons' Boltzmann equation with three-phonon, four-phonon and isotope scattering but none by spins, and wave-like tunnelling between branches, on forces from r²SCAN", "program": "The DFT code, phono3py 4.13 and FourPhonon 1.3, with our own scripts for the force constants", "known_error": "In our test of r²SCAN near 300 K on 7 crystals with such strongly damped phonons, it was typically a factor of 1.4 from the measured value, and mostly too low. None of those was a metal or a magnet, or held hydrogen."}, "notes": ["The conductivity is a mean over directions, for the perfect lattice as it is at 0 K, whether or not that survives to this temperature.", "The force constants were fitted to the forces in 36 randomly displaced supercells, with Born charges found by perturbation theory with PBEsol+U, on the crystal as relaxed in that, with a U of 7 eV on Cu.", "The forces are those of the antiferromagnetic state that was calculated, at 0 K. Heat that the spins carry is left out, and so is their scattering of phonons. That scattering would lower the lattice's part, above all where the spins are disordered. In our test at 300 K, MnF₂, MnO and MnTe, and NiO and Fe₂O₃ with a U, came out at 0.7 to 1.4 times their measured conductivities, but Cr₂O₃ at 3.4 times.", "The strongest bonds set the cubic forces' share, which says little of a loosely held atom.", "The carriers' medians are weighted by the heat that each mode carries, and that of the free path needn't be the product of the other two. These medians follow whichever modes still carry the heat, so more scattering can raise them.", "Branches are counted from the lowest at each wavevector.", "The phonons' mesh has 125 wavevectors, and a listed mode's share of the heat is that of all its equivalent wavevectors together. The modes nearest Γ also stand for the longer waves that the mesh misses, so their shares, and those of the lowest frequencies, depend on the mesh.", "Tunnelling between branches is in the conductivity, and is left out of the shares of the heat and of the medians.", "An element's sites are numbered in the order in which the structure lists them.", "The heat capacity and the diffusivity too are the vibrations' alone.", "Wavevectors q are in the reciprocal axes of the conventional cell.", "The remaining notes are on the crystal's structure and ground state.", "r²SCAN can choose the wrong magnetic order, or give one to a crystal that really has none."], "caution": "Some of these results are doubtful; see the notes after them.", "values": {"conductivity_W_per_m_K": 1.4, "conductivity_by_axis_W_per_m_K": {"a": 1.4, "b": 1.5, "c": 1.3}, "isotopically_pure_conductivity_W_per_m_K": 1.4, "conductivity_in_100_nm_grains_W_per_m_K": 1.3, "conductivity_by_axis_within_one_100_nm_grain_W_per_m_K": {"a": 1.4, "b": 1.4, "c": 1.2}, "frequency_below_which_heat_is_carried_in_100_nm_grains_cm-1": {"50%": 57, "90%": 298}, "percent_of_heat_by_the_lowest_three_branches_in_100_nm_grains": 59, "lattice_thermal_diffusivity_mm2_per_s": 0.49, "isochoric_heat_capacity_MJ_per_m3_K": 2.86, "heat_carriers": {"median_free_path_nm": 5.1, "median_speed_km_per_s": 2.6, "median_lifetime_ps": 1.8, "percent_of_heat_capacity_that_carries_half_the_heat": 0.6}, "frequency_below_which_heat_is_carried_cm-1": {"50%": 54, "90%": 267}, "percent_of_heat_by_frequency_cm-1": {"0 to 50": 46, "50 to 100": 29, "100 to 150": 7, "150 to 200": 4, "200 to 250": 3, "250 to 300": 2, "300 to 350": 1, "350 to 400": 1, "400 to 450": 2, "over 450": 4}, "percent_of_heat_by_branch": {"1": 21, "2": 27, "3": 14, "4": 2, "5": 1, "6": 1, "7 to 132": 33}, "modes_that_carry_the_most_heat": [{"branch": 2, "at": "q = (0, 1/5, 0)", "equivalent_wavevectors": 2, "frequency_cm-1": 30, "speed_km_per_s": 3.2, "lifetime_ps": 15, "percent_of_heat": 6.4}, {"branch": 1, "at": "q = (1/5, 0, 1/5)", "equivalent_wavevectors": 4, "frequency_cm-1": 32, "speed_km_per_s": 2.7, "lifetime_ps": 9.3, "percent_of_heat": 4.1}, {"branch": 3, "at": "q = (0, 1/5, 0)", "equivalent_wavevectors": 2, "frequency_cm-1": 50, "speed_km_per_s": 5.1, "lifetime_ps": 3.0, "percent_of_heat": 3.2}, {"branch": 2, "at": "q = (0, 0, 1/5)", "equivalent_wavevectors": 2, "frequency_cm-1": 27, "speed_km_per_s": 2.7, "lifetime_ps": 11, "percent_of_heat": 3.1}, {"branch": 2, "at": "q = (1/5, 1/5, 1/5)", "equivalent_wavevectors": 8, "frequency_cm-1": 44, "speed_km_per_s": 2.8, "lifetime_ps": 3.1, "percent_of_heat": 2.7}, {"branch": 2, "at": "q = (1/5, 1/5, 0)", "equivalent_wavevectors": 4, "frequency_cm-1": 36, "speed_km_per_s": 3.0, "lifetime_ps": 4.5, "percent_of_heat": 2.7}, {"branch": 1, "at": "q = (1/5, 1/5, 0)", "equivalent_wavevectors": 4, "frequency_cm-1": 33, "speed_km_per_s": 2.8, "lifetime_ps": 5.3, "percent_of_heat": 2.7}, {"branch": 3, "at": "q = (1/5, 1/5, 0)", "equivalent_wavevectors": 4, "frequency_cm-1": 61, "speed_km_per_s": 4.9, "lifetime_ps": 1.6, "percent_of_heat": 2.5}], "heat_capacity_weighted_anharmonic_linewidth_percent_of_frequency": 7.8, "cubic_forces_at_classical_thermal_displacements_percent_of_harmonic": 21, "four_phonon_percent_of_heat_carrying_phonons_scattering": 13, "tunnelling_percent_of_conductivity": 56}, "structure": {"cell": {"a": 10.191, "b": 7.183, "c": 7.534}, "sites": [["Na", "4a", 0, 0, 0], ["Na", "4c", 0.2396, 0.25, 0.28], ["Cu", "4b", 0, 0, 0.5], ["Sc", "4c", 0.2226, 0.25, 0.7541], ["F", "4c", 0.0794, 0.25, 0.5128], ["F", "4c", 0.1439, 0.25, 0.0049], ["F", "4c", 0.344, 0.25, 0.5456], ["F", "8d", 0.1247, 0.0003, 0.7379], ["F", "8d", 0.1395, 0.5578, 0.3475]], "relaxed_in": "r²SCAN", "starting_structure": "a measured one from the Crystallography Open Database"}, "ground_state": {"method": "r²SCAN", "program": "dft", "energy_above_hull_meV_per_atom": 13, "magnetic_order": "antiferromagnetic"}, "notes_on_the_results": {"notes": ["The conductivity would be 7% higher without four-phonon scattering, and unchanged in the relaxation-time approximation.", "Our own correction for the longest sound waves, which phono3py's mesh samples poorly, gives 8% of the conductivity.", "The grains' walls are taken to scatter every phonon. The conductivity in grains includes 0.80 W/(m K) of tunnelling, which was calculated again with the walls' scattering added to the modes' widths. The values by axis within one grain include tunnelling.", "Tunnelling isn't calculated again for the mean values without four-phonon scattering and with one isotope of each element, but is held at 0.80 W/(m K).", "By the fitted force constants, the lowest optical mode at Γ is 62 cm⁻¹, with 47% of its kinetic energy on F (32% on F5) and 39% on Cu; and the lowest mode of the waves that double the cell, at q = (1/2, 0, 0), is 48 cm⁻¹, moving the atoms mostly along b, with 49% of its kinetic energy on F (14% on F5 and 14% on F4), 20% on Cu, 17% on Na and 15% on Sc. A mode can be low because its atoms are heavy, so these shares needn't show which atom is held most loosely.", "At 300 K its phonons are strongly damped. Heat then also shifts their frequencies, which is left out, and can change the value by a third or more.", "A separate calculation of its harmonic spectrum, by frozen waves, found no imaginary mode at its own wavevectors.", "The remaining notes are on the crystal's structure and ground state.", "The crystal's relaxation moved far from the starting structure.", "Its volume ends 6% smaller than in the measured structure from which it began, which is beyond the usual error.", "Without a U, the gap in r²SCAN of a compound with moments on an open d shell can be several times too narrow."]}, "run_times": {"this_property": ["Drawing of randomly displaced supercells: 3 s on 4 vCPUs (Intel Xeon).", "r²SCAN single point, 40 runs (spin-polarised): from 50 s (176 atoms, 4 k-points) to 7.5 min (220 atoms, 9 k-points) on 16 vCPUs, summing to 1.9 h.", "PBEsol+U single point, 3 runs (44 atoms, spin-polarised): from 17 s (24 k-points) to 58 s (72 k-points) on 16 vCPUs (Intel Xeon), summing to 1.7 min.", "PBEsol+U search for the lowest filling of the orbitals (44 atoms, 4 k-points, spin-polarised, light settings): 2.2 min on 4 vCPUs (Intel Xeon).", "PBEsol+U relaxation (44 atoms, 24 k-points, spin-polarised, 5 steps): 55 s on 16 vCPUs (Intel Xeon).", "PBEsol+U single point with band energies, 2 runs (44 atoms, 72 k-points, spin-polarised): 30 s (bands at 10 k-points) and 89 s (bands at 53 k-points) on 16 vCPUs (Intel Xeon).", "PBEsol+U DFPT permittivity and Born charges with their ground state (44 atoms, 24 k-points, further k-points of its own for the field's response, spin-polarised): 3.1 min on 16 vCPUs (Intel Xeon).", "phono3py and FourPhonon, phonon Boltzmann transport with three-phonon scattering and randomly sampled four-phonon processes, after a fit of force constants to given forces (44 atoms, 125 three-phonon q-points): 11 min on 16 vCPUs (Intel Xeon).", "Together these used 35 vCPU-hours."]}}